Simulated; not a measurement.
{"formula": "Ni3Sn4", "space_group": "C2/m", "property": "Bader charges", "method": {"name": "r²SCAN, with Bader's analysis of the density", "program": "our DFT code", "known_error": "In our tests on over 100 crystals, our DFT code's and VASP's mean charges of an element differed by 0.01 e in the median, and by about 0.3 e at most, in perchlorates, where our DFT code's match a calculation with all the electrons."}, "notes": ["A Bader charge is not an oxidation state: in a salt it's usually smaller, and in an alloy it also counts how the atoms share the space.", "Our own script averages the atoms' charges, and gives any maximum of the density on a bond between two like atoms of a non-metal or metalloid to those atoms.", "Electrons between the atoms, as in an electride, count as an atom's unless the density has a maximum there.", "The values leave out spin–orbit coupling.", "The remaining notes are on the crystal's structure and ground state.", "r²SCAN puts grey tin, the reference for Sn, about 0.1 eV per atom too far below white tin, the metal (against the real difference in Mehl et al., arXiv:2010.07168). So a metal's formation energy can be about 0.1 eV too high for each Sn atom, as our fit to measured intermetallics also finds, with a wide scatter. That changes its energy above the hull only where elemental Sn is a competing phase."], "structure": {"cell": {"a": 12.183, "b": 4.059, "c": 5.2, "beta": 105.06}, "sites": [["Ni", "2a", 0, 0, 0], ["Ni", "4i", 0.2154, 0, 0.3364], ["Sn", "4i", 0.1722, 0, 0.8128], ["Sn", "4i", 0.4274, 0, 0.6864]], "relaxed_in": "r²SCAN", "starting_structure": "a measured one from the Crystallography Open Database"}, "values": {"mean_charges_e": {"Ni": -0.41, "Sn": 0.3}, "mean_basin_volumes_Å3": {"Ni": 13.7, "Sn": 20.7}}, "ground_state": {"method": "r²SCAN", "program": "our DFT code", "energy_above_hull_meV_per_atom": 7, "magnetic_order": "none"}, "run_times": {"this_property": ["Our DFT code, r²SCAN single point with Bader charges (7 atoms, 768 k-points): 27 s on 16 vCPUs (Intel Xeon)."]}}